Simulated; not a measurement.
{"formula": "NbCo2", "space_group": "P6_3/mmc", "property": "magnetocrystalline anisotropy and orbital moments", "method": {"name": "r²SCAN with spin–orbit coupling, in the projected form, by second variation, summed by tetrahedra, without the spins' canting", "program": "dft", "known_error": "On 20 ferromagnetic metals in our tests, given their measured structures and orders, it had the measured easy direction for 16 and the anisotropy constant within a factor of two for 10, but another order can reverse its sign. r²SCAN has no unique form for spins that can tilt. On 60 random magnets with small cells, in the DFT code but with smearing, older PAW data and coarser k-meshes, the spin–orbit part in its multicollinear form, which we trust less, differed from the projected form's by a median of 21%, and had the other sign for 6."}, "notes": ["The anisotropy field is 2K/M, the magnetic hardness is √(K/μ₀M²), and the bound on the energy product is for a coercivity as large as that field.", "The anisotropy is for 0 K, and includes the dipolar energy. We haven't tested the orbital moments against measurements.", "An element's sites are numbered as they come in the structure.", "The remaining notes are on the crystal's structure and ground state.", "r²SCAN puts the magnetic metals Cr, Fe and Co too low in energy beside many of their compounds, so one that has been made can seem unstable, most of all where that element is among its competing phases.", "r²SCAN can give a metal moments that are too large, or that the real one lacks, and can choose the wrong order."], "structure": {"cell": {"a": 4.792, "c": 7.901}, "sites": [["Nb", "4f", "1/3", "2/3", 0.0598], ["Co", "2a", 0, 0, 0], ["Co", "6h", 0.8309, 0.6618, 0.25]], "relaxed_in": "r²SCAN", "starting_structure": "a calculated one from the Materials Project"}, "values": {"anisotropy_constant_MJ_per_m3": 3.24, "anisotropy_energy_meV_per_magnetic_atom": 0.4, "easy_axis": "c", "direction_is_clear_of_the_k_point_error": true, "anisotropy_field_T": 7.1, "magnetic_hardness_parameter": 1.77, "bound_on_the_energy_product_kJ_per_m3": 259, "spin_magnetisation_T": 1.14, "orbital_moments_μB": {"spins along c": {"Nb": 0.017, "Co1": 0.131, "Co2": 0.11}, "spins along a": {"Nb": 0.006, "Co1": 0.098, "Co2": 0.103}}}, "ground_state": {"method": "r²SCAN", "program": "dft", "energy_above_hull_meV_per_atom": 17, "magnetic_order": "ferromagnetic"}, "notes_on_the_results": {"notes": ["Spin–orbit coupling is added to the collinear state by second variation. In r²SCAN the spin moments within atomic spheres are Nb 0.35, Co1 1.81, Co2 1.83 μB. The magnetic atoms are taken to be those of Co1 and Co2.", "The easy axis is c. Spins at right angles to it, along a, cost 0.397 meV per magnetic atom more, so K = 3.24 MJ/m³, to within about 0.13 from the k-points and how they are summed.", "In meV per magnetic atom, the energy along a less that along c is made of +0.367 from spin–orbit coupling in second variation with smearing, +0.031 from removing the smearing and −0.001 from the dipolar fields between the atoms (without a sample's shape). Half the change in each element's spin–orbit energy is Nb +0.057, Co +0.287. That splits what two elements cause together equally between them, and would add up to the first part if second order were exact.", "Orbital moments are means over a site's atoms, projected on orthogonalised (Löwdin) atomic orbitals, in second variation, and positive where parallel to the atom's spin.", "The dipolar part is summed over the spin density of the run without spin–orbit coupling. It leaves out each atom's field on itself, taking an atom to be all the points that lie nearest to it.", "In its projected form, r²SCAN sees the spin density only along the direction that is being tested, so a tilt of the spins away from that direction has no exchange field. Symmetry lets the spins cant when they lie along some of these directions. The projected form leaves out the energy of that canting, which can exceed the whole anisotropy, and reverse its sign.", "The finest k-mesh has 2,560 points. The directions' energies are summed on it by tetrahedra, which have no smearing but converge more slowly with the k-mesh. The density, the spin and orbital moments and the elements' shares have a Gaussian smearing of 0.1 eV. The PAW data and the cutoff, of 561 eV, are the defaults of the DFT code."]}, "run_times": {"this_property": ["r²SCAN single point (12 atoms, 320 k-points, spin-polarised): 40 s on 4 vCPUs (Intel Xeon).", "NumPy and SciPy, dipolar sum over the spin density: 9 s on 4 vCPUs (Intel Xeon).", "r²SCAN single point with force-theorem magnetic anisotropy, continued from the converged state (12 atoms, 320 k-points, 2,560-point k-mesh for the non-self-consistent bands, spin-polarised): 4.5 min on 4 vCPUs (Intel Xeon).", "Together these used 21 vCPU-minutes."]}}